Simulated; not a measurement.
{"formula": "Ag2Mn3Br8", "space_group": "R-3m", "property": "Bader charges", "method": {"name": "r²SCAN+U+rVV10 (U = 1.7 eV on Mn), with Bader's analysis of the density", "program": "our DFT code", "known_error": "In our tests on over 100 crystals, our DFT code's and VASP's mean charges of an element differed by 0.01 e in the median, and by about 0.3 e at most, in perchlorates, where our DFT code's match a calculation with all the electrons."}, "notes": ["A Bader charge is not an oxidation state: in a salt it's usually smaller, and in an alloy it also counts how the atoms share the space.", "Our own script averages the atoms' charges, and gives any maximum of the density on a bond between two like atoms of a non-metal or metalloid to those atoms.", "The remaining notes are on the crystal's structure and ground state.", "In our tests on five chlorides and bromides, the gap in r²SCAN with a U was up to 1.5 eV too narrow.", "r²SCAN+U+rVV10 can choose the wrong magnetic order, or give one to a crystal that really has none."], "values": {"mean_charges_e": {"Ag": 0.55, "Mn": 1.35, "Br": -0.65}, "mean_basin_volumes_Å3": {"Ag": 22.1, "Mn": 12.1, "Br": 33.2}}, "structure": {"cell": {"a": 7.713, "c": 20.293}, "sites": [["Ag", "6c", 0, 0, 0.3362], ["Mn", "9d", 0.5, 0, 0.5], ["Br", "6c", 0, 0, 0.0919], ["Br", "18h", 0.1632, 0.8368, 0.2426]], "relaxed_in": "r²SCAN+U+rVV10 (U = 1.7 eV on Mn)", "starting_structure": "a calculated one, made by putting other elements into a structure from the Materials Project or the Crystallography Open Database and relaxing it with the learned potential PET-OMat"}, "ground_state": {"method": "r²SCAN+U+rVV10", "program": "our DFT code", "energy_above_hull_meV_per_atom": 34, "magnetic_order": "antiferromagnetic"}, "run_times": {"this_property": ["Our DFT code, r²SCAN+U+rVV10 single point with Bader charges (26 atoms, 64 k-points, spin-polarised): 25 s on 16 vCPUs (AMD EPYC)."]}}